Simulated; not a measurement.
{"formula": "HfZrO4", "space_group": "P2_1/c", "property": "band gap", "method": {"name": "HSE06, without phonons or spin–orbit coupling, but for the values that name the coupling", "program": "dft"}, "notes": ["The change that spin–orbit coupling makes to the gap is from HSE06 made self-consistent with it."], "caution": "The crystal's structure or ground state is in some doubt; see the notes after the results.", "structure": {"cell": {"a": 5.834, "b": 4.853, "c": 5.833, "beta": 112.55}, "sites": [["Hf", "2a", 0, 0, 0], ["Zr", "2d", 0.5, 0, 0.5], ["O", "4e", 0.151, 0.1963, 0.3452], ["O", "4e", 0.3456, 0.6929, 0.6507]], "relaxed_in": "r²SCAN", "starting_structure": "a calculated one from the Materials Project"}, "values": {"band_gap_eV": 5.37, "gap_type": "direct", "valence_top_at": "Γ", "conduction_bottom_at": "Γ", "least_direct_gap_eV": 5.37, "band_gap_with_spin_orbit_eV": 5.36, "least_direct_gap_with_spin_orbit_eV": 5.36}, "ground_state": {"method": "r²SCAN", "program": "dft", "energy_above_hull_meV_per_atom": 52, "band_gap_eV": 4.28, "band_gap_with_spin_orbit_eV": 4.26, "magnetic_order": "none"}, "notes_on_the_results": {"notes": ["The remaining notes are on the crystal's structure and ground state.", "Another structure of this formula, one from the Materials Project in space group I4_1md, lies 14 meV per atom below the crystal."], "on_the_method": {"known_error": "In our tests on crystals other than halides to which it gave 4 to 6 eV, HSE06 missed 14 measured band gaps by 0.4 eV on average, nearly always too narrow, and 28 edges of absorption by as much, either way."}}, "run_times": {"this_property": ["HSE06 single point with band energies (12 atoms, 36 k-points, bands at 3 k-points): 11 s on 16 vCPUs (Intel Xeon).", "HSE06 single point (12 atoms, 24 k-points): 8 s on 16 vCPUs (Intel Xeon).", "HSE06+SOC single point (12 atoms, 24 k-points): 55 s on 16 vCPUs (Intel Xeon).", "Together these used 20 vCPU-minutes."]}}